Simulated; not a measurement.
{"formula": "BaBiPuO6", "space_group": "P-31c", "property": "relaxed structure and formation energy", "method": {"name": "r²SCAN+U (U = 1 eV on Pu)", "program": "dft", "known_error": "On 18 oxides and halides of Np and Pu in our tests, each left out of the fit of its elements' energies, it missed measured formation enthalpies by 0.04 eV per atom on average, but, partly against estimated enthalpies, it put some halides 0.05 to 0.27 too low."}, "notes": ["A learned potential took the relaxation's first steps, and DFT finished it. No distortion of lower symmetry was looked for, except any that an order of spins or orbitals brings, so the crystal may be unstable against one.", "The values with spin–orbit coupling rest on a further run, with no atom moved and the spins started along c. All the others leave it out. Without spin–orbit coupling, the formation energy of a compound of Pb or Bi is probably too low.", "The hull is built from a list of measured and predicted phases of these elements, in the same method. Most of those were relaxed by a learned potential and then loosely by DFT, which in a few left the potential's cell as it was.", "The energies of the metals with a U, and of O₂, F₂ and Cl₂, each have a shift that is fitted to measured formation enthalpies.", "The density takes Pu's mass number as 244.", "The formation energy is relative to bcc Ba, rhombohedral Bi, Pu's fitted energy and O₂'s fitted energy.", "Our list of phases has no other structure of this formula, so none was compared.", "The moments on plutonium are the spins alone, without the orbital moment, which opposes the spin and is usually as large or larger. The real moments on plutonium, and their order, may be quite different, or they may vanish.", "Plutonium has no stable isotope, so this crystal is radioactive.", "Its gap is called direct or indirect in the zone of the magnetic cell, which is twice as large as the crystal's primitive cell and folds its bands.", "The formation energy isn't corrected for spin–orbit coupling.", "In our tests on NpO₂ and PuO₂, the gap in r²SCAN+U was 0.9 to 1.4 eV too narrow (against the measured gaps in McCleskey et al., J. Appl. Phys. 113, 013515, 2013).", "With spin–orbit coupling a gap in r²SCAN+U is usually too narrow, so it needn't be nearer the real one than the gap without.", "r²SCAN+U can choose the wrong magnetic order, or give one to a crystal that really has none."], "caution": "Some of these results are doubtful; see the notes after them.", "structure": {"cell": {"a": 5.9, "c": 10.84}, "sites": [["Ba", "2b", 0, 0, 0], ["Bi", "2c", "1/3", "2/3", 0.25], ["Pu", "2d", "2/3", "1/3", 0.25], ["O", "12i", 0.0413, 0.3916, 0.6473]], "relaxed_in": "r²SCAN+U (U = 1 eV on Pu)", "before_relaxation": {"source": "a calculated one from the Alexandria database", "space_group": "P-31c", "cell": {"a": 5.933, "c": 11.079}, "sites": [["Ba", "2b", 0, 0, 0], ["Bi", "2c", "1/3", "2/3", 0.25], ["Pu", "2d", "2/3", "1/3", 0.25], ["O", "12i", 0.0412, 0.3913, 0.6481]]}}, "values": {"formation_energy_eV_per_atom": -2.283, "energy_above_hull_meV_per_atom": 116, "band_gap_eV": 2.08, "gap_is_direct": true, "least_direct_gap_eV": 2.08, "density_g_per_cm3": 6.98, "volume_Å3_per_atom": 18.16, "magnetic_order": "antiferromagnetic", "kind_of_order_is_decided_in_this_method": true, "net_moment_μB_per_formula_unit": 0.0, "band_gap_with_spin_orbit_eV": 1.76, "dimensions_of_bonding": 3, "is_polar": false, "nearest_neighbours_Å": {"Pu–O": 2.01, "Bi–O": 2.34, "Ba–O": 2.72}, "neighbours": {"Ba": "6 O at 2.72 Å [BaO₆ octahedron]", "Bi": "6 O at 2.34 Å [BiO₆ octahedron, angles 70 to 99°]", "Pu": "6 O at 2.01 Å [PuO₆ octahedron, angles 84 to 92°]", "O": "1 Pu at 2.01 Å, 1 Bi at 2.34 Å and 1 Ba at 2.72 Å"}, "shortest_distances_of_other_pairs_Å": {"Bi–Pu": 3.41}, "lowest_mixture_of_other_formulas": [{"formula": "BaBi2O6", "space_group": "P-31m", "share_of_atoms": 0.5, "formation_energy_eV_per_atom": -1.596, "structure_is_by_analogy": true}, {"formula": "BaPuO4", "space_group": "Pbcm", "share_of_atoms": 0.333, "formation_energy_eV_per_atom": -2.996, "structure_is_by_analogy": true}, {"formula": "PuO2", "space_group": "Fm-3m", "share_of_atoms": 0.167, "formation_energy_eV_per_atom": -3.613, "structure_is_from": "the Materials Project"}], "energy_above_that_mixture_meV_per_atom": 116}, "notes_on_the_results": {"notes": ["The lowest orders that were compared lie within 1 meV per magnetic atom of each other, so in this method the crystal would order only below about 10 K, if at all, unless other pairs of spins couple more strongly.", "Through its 6 O, Ba shares corners with 6 Bi and 6 Pu. Through its 6 O, Bi shares edges with 3 Pu, and corners with 6 Ba. Through its 6 O, Pu shares edges with 3 Bi, and corners with 6 Ba.", "Occupations of the f shells' natural orbitals, out of 1 for each spin, with U = 1 eV on Pu: Pu, majority 0.99, 0.52 × 2, 0.49, 0.25, 0.22 × 2 and minority 0.35 × 3, 0.21, 0.19 × 2, 0.01. These 5f orbitals are found without spin–orbit coupling, which would mix them, so the real states are combinations of them.", "The electrons with a U may settle in several states, and this is the lowest that a search found in this cell.", "Its band edges weren't searched for again with spin–orbit coupling, so its gap with that may be too wide."]}, "run_times": {"relaxation_and_ground_state": ["The learned potential PET-OMat, first guess at the structure, which DFT may not use (18 atoms): 12 s on 4 vCPUs (AMD EPYC).", "r²SCAN+U single point, 7 runs: from 18 s (18 atoms, 32 k-points, light settings) to 97 s (36 atoms, 8 k-points, spin-polarised, light settings) on 4 vCPUs, summing to 5.3 min.", "r²SCAN+U single point, 8 runs (spin-polarised): from 12 s (36 atoms, 16 k-points, light settings) to 2.2 min (36 atoms, 96 k-points) on 16 vCPUs, summing to 5.5 min.", "r²SCAN+U search for the lowest filling of the orbitals, 2 runs (spin-polarised, light settings): 50 s (36 atoms, 4 k-points) and 2.1 min (18 atoms, 12 k-points) on 4 vCPUs.", "r²SCAN+U relaxation (18 atoms, 48 k-points, spin-polarised, 5 steps): 74 s on 16 vCPUs (Intel Xeon).", "r²SCAN+U single point with band energies, 4 runs (36 atoms, spin-polarised): from 47 s (8 k-points, bands at 14 k-points) to 4.8 min (96 k-points, bands at 26 k-points) on 16 vCPUs, summing to 9.6 min.", "r²SCAN+U+SOC single point with band energies (36 atoms, 8 k-points, bands at 14 k-points): 12 min on 16 vCPUs (Intel Xeon).", "Together these used 8.2 vCPU-hours."]}}